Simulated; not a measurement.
{"what": "The passage of one C atom through graphene with a Stone–Wales defect.", "series": ["Non-metal atoms through graphene with a Stone–Wales defect (the atom changes)", "C atoms through openings in graphene (the opening changes)", "C atoms through sheets with a Stone–Wales defect (the sheet changes)"], "method": "Plane-wave PAW DFT in VASP 6.6.1, with Gaussian smearing of 0.05 eV, and a correction of the energy for the cell's dipole. Structures, and every value that names no other method, are from r²SCAN+rVV10 on a shifted 2×2 k-mesh, at its own lattice constant. Structures, paths and vibrations are on quicker settings (450 eV, coarser grids and softer datasets), and the values under energies are single points at 500 eV. At each minimum and top the next lower total moment was tried too. So was the next higher, if the free guest and the empty sheet have that much, if moments were opposed, or if the gap for turning a spin was under 1.2 eV. Where a low-lying state had two or more unpaired electrons on separate atoms, one start with those opposed was tried as well. Each value under energies includes the change that r²SCAN+rVV10 gave on a shifted 4×4 k-mesh. The periodic cell is neutral, with one guest, and the sheet free-standing, with no substrate or field. Spin is collinear, with no spin–orbit coupling. Energies are static, with no zero-point or thermal terms, except where they say so.", "search": "The learned potential PET-MAD-S 1.6 proposed the structures: it dropped the atom on up to ten spots of each face (or of one, where they're alike) and put it at 16 random places in the sheet, all within 2.5 Å of the defect's middle, and relaxed 5 ways through, of which 1 had its minima relaxed in DFT. The minima and tops given here were then relaxed in r²SCAN+rVV10, with every atom free and the cell fixed, by our own optimiser. A hop's images were roughly relaxed across it, each with a spring to its proposed place, and its saddle was then converged with no spring. A saddle's order was tested only in the guest's own vibrations. The atom was also dropped into the widest channel in r²SCAN+rVV10 itself, and straight over the potential's best landing if that lay within the sheet and no other drop had reached it. The path is the lowest over all those hops, which may be joined through copies by symmetry. Hops that looked far lower than the highest weren't climbed. No path was tried on which the atom stays behind in place of one of the sheet's, or carries one away, so a lower route may exist.", "lab_check": "This kind missed its only measured barrier: r²SCAN+rVV10 gives 4.2 eV for H through flat graphene, four times the 1.0 eV that one lab infers for it (Sun et al., arXiv:1912.09220), perhaps of another process. H's binding to graphene is within 3% of a value inferred from its lifetime on graphite, and Si's bond in graphene's vacancy within 4% of its imaged length. Six of seven observed sites or moments are right. The exception is H on h-BN, which is seen on B in a thin film, and here rests unbonded. Nothing is checked for the chalcogenides, or for a barrier at a defect.", "known_errors": "The search can miss a lower path or minimum. Two random cases that were searched again, harder and from another seed, gave the same within 1 meV, which is too few to say how often. The cell's size is still untested for atoms. The other functionals are at the main one's lattice constant, so part of their spread is strain. In graphene and h-BN, RPBE gains about 0.8 eV for each Å by which the sheet's bonds lengthen in all, which can be most of a low barrier, and rev-vdW-DF2 a third of that. ", "definitions": "A minimum counts if the guest has pulled none of the sheet's atoms from its place and lies within 3.3 Å of the defect's axis, or else only where no other was found. A landing is the lowest such one that an atom dropped from that side relaxed into, which can lie within the sheet, or any lower one on the paths at over 0.5 Å from the middle on that side, if the way from there has the same top. A barrier is the path's top over that landing, so it leaves out the energy to get away again afterwards. The binding energy is the free atom's and the empty sheet's, less that of the deepest minimum that counts, which needn't lie on the path. A height is over the sheet's middle plane, as that lies about the atom. ", "empty_sheet": {"cell": "C72", "lattice_constant_A": 2.456, "faces_are_alike": true, "widest_straight_channel_radius_to_the_nuclei_A": 1.5, "buckling_A": 1.26, "cell_moment_muB": 0, "about": "It was relaxed from the lowest form that an earlier search, in our DFT code, had found from starts near the plain cut. One whose atoms have hopped to other sites could be lower.", "largest_move_as_the_opening_relaxed_A": 0.67}, "free_atom_moment_muB": {"r²SCAN+rVV10": 2.0, "HSE06+D3(BJ)": 2.0, "rev-vdW-DF2": 2.0, "RPBE+D3(0)": 2.0}, "outcome": "In the atom's deepest minimum every ring of the sheet is a hexagon again, with one atom left over, which needn't be the guest, so the defect is gone. The lowest path that was found goes by way of that healed sheet, so its top is no barrier for passing through the defect, and neither that nor a binding energy is given.", "landing_from_above": {"height_A": 1.31, "nearest_neighbours_A": {"C": [1.39, 1.41]}, "moment_in_the_guest's_paw_sphere_muB": 0.12, "guest_bader_charge_e": -0.12, "largest_move_of_a_sheet_atom_A": 0.97, "sheet_bonds_opened": ["C–C from 1.47 to 2.20 Å"], "cell_moment_muB": 0}, "deepest_minimum": {"height_A": 0.09, "nearest_neighbours_A": {"C": [1.4, 1.41, 1.46]}, "moment_in_the_guest's_paw_sphere_muB": 0.01, "guest_bader_charge_e": -0.02, "largest_move_of_a_sheet_atom_A": 1.87, "sheet_bonds_opened": ["C–C from 1.47 to 3.03 Å", "C–C from 1.47 to 2.45 Å"], "sheet_bonds_made": ["C–C from 2.46 to 1.57 Å"], "cell_moment_muB": 0}, "top_of_the_path": {"height_A": 1.1, "nearest_neighbours_A": {"C": [1.39, 1.43]}, "moment_in_the_guest's_paw_sphere_muB": 0.0, "guest_bader_charge_e": -0.12, "largest_move_of_a_sheet_atom_A": 0.55, "sheet_bonds_opened": ["C–C from 1.47 to 2.19 Å"], "cell_moment_muB": 0, "energy_of_deforming_the_sheet_alone_eV": 4.2}, "path": {"about": "From above to below, in r²SCAN+rVV10 on the quicker settings and the coarser mesh. Energies count from the landing from above, and the images' include the smearing's entropy. Images are only roughly relaxed, on springs, and can lie a few per cent over a saddle. Of two humps in a hop that mirror each other only one was climbed.", "steps": [{"minimum_eV": 0.0, "height_A": 1.31, "nearest_neighbours_A": {"C": [1.39, 1.41]}}, {"hop": "climbed", "top_eV": 0.37, "images_height_A": [1.31, 1.1, 0.87, 0.47, 0.16, 0.27, -0.0], "images_eV": [0.0, 0.37, -0.15, -1.87, -2.82, -2.25, -2.57], "images_cell_moment_muB": [0.0, 0.0, 0.0, 0.0, 0.0, 2.0, 2.0], "its_dips_relaxed": [{"minimum_eV": -2.84, "height_A": 0.09, "nearest_neighbours_A": {"C": [1.4, 1.41, 1.46]}}]}, {"minimum_eV": -2.57, "height_A": -0.0, "nearest_neighbours_A": {"C": [1.48, 1.48, 1.55, 1.55]}}, {"hop": "a copy of another by symmetry", "top_eV": 0.37, "images_height_A": [0.0, -0.27, -0.16, -0.47, -0.87, -1.1, -1.31], "images_eV": [-2.57, -2.25, -2.82, -1.87, -0.15, 0.37, 0.0], "images_cell_moment_muB": [2.0, 2.0, 0.0, 0.0, 0.0, 0.0, 0.0], "its_dips_relaxed": [{"minimum_eV": -2.84, "height_A": -0.09, "nearest_neighbours_A": {"C": [1.4, 1.41, 1.46]}}]}, {"minimum_eV": 0.0, "height_A": -1.31, "nearest_neighbours_A": {"C": [1.39, 1.41]}}], "crosses_this_far_from_the_axis_A": 0.6}, "structures": {"about": "Cartesian positions in Å, from r²SCAN+rVV10, of the guest and then of 24 of the sheet's atoms about its way.", "cell": [[14.737, 0.0, 0.0], [-7.368, 12.762, 0.0], [0.0, 0.0, 14.0]], "empty": ["C -0.31 -0.54 -0.23", "C 0.31 0.54 0.23", "C -1.69 2.41 0.22", "C -0.36 1.84 0.39", "C -1.77 3.87 0.26", "C 0.36 -1.84 -0.39", "C 1.69 -2.41 -0.22", "C 1.77 0.61 0.39", "C 2.93 -0.25 0.22", "C 0.72 2.67 0.63", "C 1.95 1.96 0.63", "C -0.60 4.67 0.39", "C 0.66 4.05 0.57", "C 2.92 -1.69 0.00", "C 3.17 2.60 0.57", "C -4.24 -0.40 -0.26", "C -3.17 -2.60 -0.57", "C -2.93 0.25 -0.22", "C -1.77 -0.61 -0.39", "C -4.18 2.41 0.00", "C -2.92 1.69 0.00", "C -0.66 -4.05 -0.57", "C -1.95 -1.96 -0.63", "C -0.72 -2.67 -0.63"], "landing_from_above": ["C -0.39 0.94 1.81", "C -0.21 -0.60 0.20", "C 0.52 0.15 1.09", "C -1.83 2.57 0.54", "C -0.60 2.04 0.98", "C -1.84 3.96 0.27", "C 0.41 -1.85 -0.22", "C 1.72 -2.43 -0.09", "C 1.89 0.50 0.81", "C 3.01 -0.30 0.41", "C 0.66 2.64 0.66", "C 1.91 1.91 0.70", "C -0.61 4.68 0.22", "C 0.63 4.00 0.32", "C 2.96 -1.72 0.16", "C 3.11 2.55 0.36", "C -4.20 -0.38 -0.01", "C -3.13 -2.55 -0.47", "C -2.90 0.28 0.16", "C -1.69 -0.58 0.00", "C -4.23 2.45 0.16", "C -2.97 1.74 0.33", "C -0.65 -4.01 -0.61", "C -1.90 -1.90 -0.43", "C -0.69 -2.63 -0.54"], "deepest_minimum": ["C -0.67 0.40 -0.21", "C 0.60 -1.04 -1.78", "C 0.60 -0.26 -0.51", "C -1.87 2.51 0.04", "C -0.64 1.80 -0.06", "C -1.86 3.92 0.09", "C 0.59 -1.83 -0.52", "C 1.86 -2.49 -0.21", "C 1.86 0.41 -0.20", "C 3.06 -0.32 -0.16", "C 0.60 2.51 -0.03", "C 1.83 1.80 -0.04", "C -0.63 4.63 0.10", "C 0.60 3.92 0.06", "C 3.05 -1.76 -0.16", "C 3.06 2.51 0.06", "C -4.32 -0.33 0.02", "C -3.09 -2.47 -0.02", "C -3.09 0.38 -0.03", "C -1.86 -0.32 -0.17", "C -4.32 2.50 0.09", "C -3.09 1.79 0.03", "C -0.64 -3.89 -0.05", "C -1.86 -1.77 -0.16", "C -0.67 -2.49 -0.20"], "top_of_the_path": ["C -0.53 0.56 1.20", "C -0.14 -0.48 -0.62", "C 0.54 0.09 0.44", "C -1.82 2.53 0.32", "C -0.63 1.91 0.74", "C -1.84 3.94 0.21", "C 0.42 -1.84 -0.56", "C 1.74 -2.42 -0.36", "C 1.90 0.46 0.52", "C 3.03 -0.30 0.15", "C 0.62 2.59 0.69", "C 1.89 1.86 0.68", "C -0.62 4.66 0.31", "C 0.61 3.97 0.48", "C 2.98 -1.71 -0.14", "C 3.10 2.54 0.48", "C -4.21 -0.36 -0.18", "C -3.12 -2.55 -0.25", "C -2.93 0.33 -0.19", "C -1.67 -0.51 -0.32", "C -4.24 2.46 -0.02", "C -2.99 1.75 0.03", "C -0.66 -4.02 -0.36", "C -1.89 -1.90 -0.35", "C -0.71 -2.65 -0.45"]}, "run_times": ["r²SCAN+rVV10 relaxations of the perfect sheet's unit in VASP, at eight lattice constants (2 atoms): 292 s on 8 vCPUs (AMD EPYC).", "r²SCAN+rVV10 relaxation in VASP, with any trials of other spin states, 10 runs (72 to 73 atoms): 642 to 16,921 s each on 16 vCPUs (AMD EPYC, Intel Xeon).", "a search for resting places and paths, by the learned potential PET-MAD-S 1.6 (73 atoms): 698 s on 8 vCPUs (AMD EPYC).", "r²SCAN+rVV10 relaxation of one image across its path, in VASP, 5 runs (73 atoms): 1,427 to 5,439 s each on 16 vCPUs (AMD EPYC, Intel Xeon).", "r²SCAN+rVV10 search for a saddle in VASP, with the guest's vibrations and any trials of other spin states there (73 atoms): 5,202 s on 16 vCPUs (AMD EPYC).", "single points in VASP, with any trials of other spin states, by r²SCAN+rVV10, rev-vdW-DF2, RPBE+D3(0), 4 runs (72 to 73 atoms): 1,383 to 6,793 s each on 16 vCPUs (AMD EPYC).", "single points in VASP, with any trials of other spin states, by r²SCAN+rVV10, HSE06+D3(BJ), 4 runs (72 to 73 atoms): 1,512 to 8,111 s each on 32 vCPUs (AMD EPYC, Intel Xeon).", "single points in VASP, with any trials of other spin states, by r²SCAN+rVV10 (72 atoms): 1,408 s on 16 vCPUs (AMD EPYC).", "the guest's vibrations by finite differences, in r²SCAN+rVV10, in VASP (73 atoms): 1,808 s on 16 vCPUs (AMD EPYC).", "single points in VASP, with any trials of other spin states, by r²SCAN+rVV10, rev-vdW-DF2, RPBE+D3(0) (1 atoms): 473 s on 8 vCPUs (AMD EPYC).", "single points in VASP, with any trials of other spin states, by r²SCAN+rVV10, HSE06+D3(BJ) (1 atoms): 333 s on 8 vCPUs (AMD EPYC).", "single points in VASP, with any trials of other spin states, by r²SCAN+rVV10 (1 atoms): 150 s on 8 vCPUs (AMD EPYC)."]}